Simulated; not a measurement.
{"formula": "SiO2", "space_group": "R-3m", "property": "phonon spectrum", "method": {"name": "harmonic phonons by finite displacements in r²SCAN", "program": "The DFT code for the forces and phonopy 4.13 for the interpolation, with our own scripts for the force constants and sums", "known_error": "In our tests of r²SCAN on insulators without moments, the highest optical frequency at Γ, without any longitudinal shift, was typically 1.3% from the measured one (91 crystals) and the entropy at 298 K 1.2% (62), with nine in ten within about 6 and 4%, but one soft polar mode was 30% too low."}, "notes": ["The force constants are from frozen waves at 4 distinct wavevectors, on a superlattice that is at least 18 Å across.", "The LO–TO splitting is from Born charges and ε∞ found by perturbation theory with r²SCAN.", "The sums over the modes are given whether or not the crystal survives to each temperature, and leave out anharmonicity and thermal expansion.", "An instability between the calculated wavevectors could be missed, as could a weak one to a uniform strain.", "The Debye temperature is that of a Debye spectrum with the same mean frequency, and can lie far from the usual one, which rests on the sound waves.", "The dispersion's lines are in the reciprocal axes of the conventional cell, and run from Γ up to the wave that doubles the primitive cell. A point with * is interpolated, which is least sure for the lowest branches, and can make a real mode imaginary. At ζ = 0 the longitudinal modes have their shift for that direction. Only the lowest and the highest modes are listed, and … stands for the rest.", "Wavevectors q are in the reciprocal axes of the conventional cell.", "The remaining notes are on the crystal's structure and ground state.", "The gap in r²SCAN is typically 20 to 30% too narrow, by our tests."], "caution": "The crystal's structure or ground state is in some doubt; see the notes after the results.", "structure": {"cell": {"a": 13.601, "c": 14.837}, "sites": [["Si", "36i", 0.0001, 0.2287, 0.1043], ["O", "18f", 0.2624, 0, 0], ["O", "18g", 0.3527, 0, 0.5], ["O", "18h", 0.099, 0.901, 0.8788], ["O", "18h", 0.1201, 0.8799, 0.1304]], "relaxed_in": "r²SCAN", "starting_structure": "a calculated one from the Materials Project"}, "values": {"has_imaginary_modes": false, "highest_frequency_cm-1": 1243, "optical_frequencies_at_gamma_cm-1": [55, 55, 57, 67, 67, 70, 80, 80, 122, 128, 145, 145, 163, 168, 173, 173, 178, 178, 236, 236, 239, 265, 269, 269, 289, 289, 295, 299, 299, 301, 308, 311, 311, 312, 329, 329, 333, 365, 365, 365, 399, 400, 400, 402, 402, 405, 407, 407, 414, 447, 447, 454, 464, 474, 474, 477, 477, 482, 542, 542, 572, 572, 631, 644, 644, 648, 691, 691, 786, 786, 787, 789, 795, 795, 798, 801, 801, 806, 806, 806, 836, 1075, 1082, 1082, 1084, 1084, 1087, 1087, 1087, 1098, 1098, 1102, 1102, 1105, 1159, 1195, 1195, 1204, 1204, 1216, 1219, 1224, 1224, 1232, 1232], "frequencies_at_zone_boundary_cm-1": {"q = (1/2, 0, 1/2)": [36, 47, 56, 57, 58, 63, 68, 71, 74, 95, 114, 118, 127, 129, 140, 144, 164, 183, 191, 193, 199, 203, 204, 245, 258, 271, 273, 281, 287, 288, 295, 297, 299, 303, 312, 319, 322, 325, 334, 345, 365, 372, 373, 381, 387, 389, 401, 402, 408, 417, 420, 443, 446, 447, 461, 464, 472, 475, 477, 478, 486, 532, 541, 565, 614, 614, 638, 648, 649, 682, 720, 771, 784, 785, 787, 791, 797, 798, 799, 805, 812, 812, 814, 825, 1076, 1081, 1083, 1084, 1086, 1087, 1088, 1095, 1095, 1098, 1103, 1104, 1169, 1180, 1197, 1201, 1208, 1213, 1214, 1219, 1219, 1228, 1231, 1239], "q = (0, 0, 3/2)": [36, 36, 54, 54, 57, 62, 67, 81, 81, 103, 103, 115, 138, 138, 161, 161, 179, 179, 184, 184, 191, 193, 238, 247, 265, 265, 267, 267, 279, 286, 300, 300, 304, 304, 317, 317, 319, 326, 326, 328, 334, 381, 381, 392, 392, 397, 397, 399, 417, 422, 430, 430, 442, 442, 458, 458, 472, 474, 478, 478, 488, 488, 543, 566, 625, 625, 648, 648, 691, 694, 717, 717, 782, 782, 783, 798, 798, 801, 801, 805, 808, 808, 817, 838, 1078, 1081, 1084, 1084, 1087, 1087, 1093, 1093, 1095, 1097, 1097, 1103, 1185, 1185, 1194, 1197, 1206, 1206, 1209, 1225, 1225, 1226, 1226, 1243], "q = (0, 1/2, 1)": [46, 49, 50, 56, 65, 68, 80, 83, 86, 100, 100, 105, 127, 134, 136, 151, 158, 175, 192, 203, 210, 216, 217, 233, 253, 262, 268, 276, 284, 289, 292, 294, 305, 306, 312, 313, 322, 322, 335, 352, 358, 362, 378, 384, 385, 396, 404, 405, 408, 409, 426, 441, 441, 454, 461, 466, 471, 475, 476, 479, 496, 505, 517, 602, 612, 624, 625, 648, 653, 700, 725, 741, 781, 786, 790, 790, 797, 799, 801, 809, 811, 813, 814, 828, 1077, 1080, 1082, 1083, 1088, 1088, 1089, 1092, 1096, 1100, 1100, 1104, 1179, 1180, 1189, 1205, 1208, 1211, 1217, 1218, 1227, 1229, 1230, 1230]}, "dispersion_cm-1": {"(ζ, 0, 0)": {"ζ = 0": [0, 0, 0, 55, 55, 57, 67, 67, 70, 80, 81, 122, 128, 145, 145, 163, 168, 173, 173, 178, 178, 236, "…", 1216, 1219, 1224, 1231, 1232, 1232], "ζ = 3/4*": [50, 53, 57, 58, 60, 65, 75, 77, 85, 86, 103, 116, 120, 126, 151, "…", 1223, 1223, 1227, 1230, 1235], "ζ = 3/2": [46, 49, 50, 56, 65, 68, 80, 83, 86, 100, 100, 105, 127, 134, 136, "…", 1218, 1227, 1229, 1230, 1230]}, "(ζ, ζ, 0)": {"ζ = 0": [0, 0, 0, 55, 55, 57, 67, 67, 70, 80, 81, 122, 128, 145, 145, 163, 168, 173, 173, 178, 178, 236, "…", 1216, 1219, 1224, 1231, 1232, 1232], "ζ = 1/3*": [40, 51, 52, 55, 64, 70, 71, 73, 93, 97, 103, 113, 120, 122, 151, "…", 1223, 1225, 1229, 1230, 1232], "ζ = 1/2": [46, 49, 50, 56, 65, 68, 80, 83, 86, 100, 100, 105, 127, 134, 136, "…", 1218, 1227, 1229, 1230, 1230]}, "(0, 0, ζ)": {"ζ = 0": [0, 0, 0, 55, 55, 57, 67, 67, 70, 80, 80, 122, 128, 145, 145, 163, 168, 173, 173, 178, 178, 236, 236, 239, "…", 1208, 1216, 1221, 1224, 1224, 1232, 1232], "ζ = 3/4*": [53, 53, 57, 64, 66, 66, 71, 71, 73, 93, 93, 115, 115, 120, 147, 162, 162, 175, 175, 186, 218, 218, 230, "…", 1211, 1211, 1211, 1221, 1221, 1229, 1229, 1231], "ζ = 3/2": [36, 36, 54, 54, 57, 62, 67, 81, 81, 103, 103, 115, 138, 138, 161, 161, 179, 179, 184, 184, 191, 193, 238, "…", 1206, 1206, 1209, 1225, 1225, 1226, 1226, 1243]}}, "density_of_states": {"bin_width_cm-1": 100, "percent_of_modes": [9, 9, 11, 13, 14, 3, 5, 7, 6, 0, 9, 5, 8]}, "mean_frequency_cm-1": 564, "mean_frequency_by_element_cm-1": {"Si": 614, "O": 539}, "debye_temperature_of_the_mean_frequency_K": 1083, "widest_gap_cm-1": 237, "branch_groups": [{"branches": 63, "range_cm-1": [0, 552], "kinetic_energy_percent": {"O": 76, "Si": 24}}, {"branches": 21, "range_cm-1": [565, 838], "kinetic_energy_percent": {"Si": 76, "O": 24}}, {"branches": 12, "range_cm-1": [1075, 1105], "kinetic_energy_percent": {"O": 77, "Si": 23}}, {"branches": 12, "range_cm-1": [1159, 1243], "kinetic_energy_percent": {"O": 80, "Si": 20}}], "zero_point_energy_meV_per_atom": 105.0, "vibrational_free_energy_meV_per_atom": {"50 K": 105, "100 K": 103, "200 K": 96, "298 K": 83, "600 K": 16, "1000 K": -123}, "vibrational_entropy_J_per_K_mol_atoms": {"50 K": 1.5, "100 K": 4.2, "200 K": 9.8, "298 K": 15.0, "600 K": 27.5, "1000 K": 38.7}, "isochoric_heat_capacity_J_per_K_mol_atoms": {"50 K": 2.5, "100 K": 5.6, "200 K": 11.0, "298 K": 14.7, "600 K": 20.7, "1000 K": 23.1}, "isochoric_specific_heat_at_298_K_J_per_g_K": 0.735, "mean_on_site_force_constant_N_per_m": {"Si": 802, "O": 423}, "rms_displacement_along_one_axis_at_298_K_Å": {"Si": 0.09, "O": 0.142}, "rms_displacement_along_one_axis_at_0_K_Å": {"Si": 0.043, "O": 0.066}, "rms_displacement_by_axis_at_298_K_Å": {"Si": {"c": 0.097, "perpendicular to c": 0.086}, "O": {"c": 0.15, "perpendicular to c": 0.137}}}, "measured": ["Measured on SiO2 (amorphous): Debye temperature 491 K (298 K, from elastic constants, from room-temperature elastic data).", "Measured on SiO2 (quartz): Debye temperature 567 K (298 K, from elastic constants, from room-temperature elastic data).", "Measured on SiO2 (α-quartz, P3121): Debye temperature 570 K (298 K, from elastic constants).", "Measured on SiO2 (low quartz, P3121): heat capacity 44.7 J/(mol K) (298 K).", "Measured on SiO2 (tridymite): heat capacity 44.4 J/(mol K), or 14.8 J/(K·mol of atoms) (298 K).", "Measured on SiO2 (amorphous, fused silica): heat capacity 43.8 J/(mol K) (293 K).", "Measured on SiO2 (P42/mnm): highest zone-centre phonon 966.2 cm⁻¹ (Raman).", "Measured on SiO2 (quartz, P3121): standard entropy 42.1 J/(mol K) (298 K).", "Measured on SiO2 (α-quartz, P3121): standard entropy 41.5 J/(mol K) (298.15 K).", "Measured on SiO2 (alpha quartz, P3121): standard entropy 41.84 J/(mol K)."], "ground_state": {"method": "r²SCAN", "program": "dft", "energy_above_hull_meV_per_atom": 21, "magnetic_order": "none"}, "notes_on_the_results": {"notes": ["The optical frequencies at Γ are without the shift of the longitudinal modes, which takes none above the highest.", "The zone's boundary is listed only where a wave doubles the cell. The softest mode there has 64% of its kinetic energy on O and 36% on Si. O moves furthest.", "The remaining notes are on the crystal's structure and ground state.", "The crystal lies 21 meV per atom above another structure of this formula, a measured one (COD 9005017) in space group P3_221."]}, "run_times": {"this_property": ["r²SCAN single point (36 atoms, 16 k-points): 24 s on 4 vCPUs (AMD EPYC).", "r²SCAN single point, 89 runs: from 10 s (36 atoms, 16 k-points) to 51 s (72 atoms, 8 k-points) on 16 vCPUs, summing to 37 min.", "r²SCAN DFPT permittivity and Born charges with their ground state (36 atoms, 3×3×3 k-mesh, further k-points of its own for the field's response): 21 s on 16 vCPUs (AMD EPYC).", "phonopy, phonon spectrum and thermal properties from given force constants (36 atoms): 5 s on 4 vCPUs (AMD EPYC).", "phonopy, phonon density of states from given force constants (36 atoms): 2 s on 4 vCPUs (AMD EPYC).", "phonopy, phonon dispersion from given force constants (36 atoms): 2 s on 4 vCPUs (AMD EPYC).", "Together these used 10 vCPU-hours."]}}